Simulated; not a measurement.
{"formula": "SrCrF4", "space_group": "I4/mcm", "property": "effective masses", "method": {"name": "r²SCAN+U without spin–orbit coupling or phonons, as the bare bands' conductivity masses, averaged over each edge's carriers at 300 K", "program": "The DFT code and BoltzTraP2 26.3.1"}, "notes": ["A carrier's mass is the harmonic mean over directions.", "The distance to the next band is the least at one k-point, among the states within 0.1 eV of the edge.", "A density-of-states mass is that of one band with both spins which would hold as many carriers.", "The moments are held in their order, which a real crystal may have lost at 300 K. Another order, even of nearly the same energy, can halve or double a heavy mass.", "These masses can depend strongly on the U, and with the same U two codes differed by a quarter in one of our tests. Real carriers in such a crystal may hop as small polarons, which are left out.", "Coordinates of k are in the reciprocal axes of the conventional cell.", "The remaining notes are on the crystal's structure and ground state.", "In our tests on five chlorides and bromides, the gap in r²SCAN with a U was up to 1.5 eV too narrow. We have tested no fluoride, whose gap may be several eV too narrow.", "r²SCAN+U can choose the wrong magnetic order, or give one to a crystal that really has none."], "caution": "Some of these results are doubtful; see the notes after them.", "structure": {"cell": {"a": 5.688, "c": 10.876}, "sites": [["Sr", "4a", 0, 0, 0.25], ["Cr", "4d", 0, 0.5, 0], ["F", "16l", 0.176, 0.676, 0.126]], "relaxed_in": "r²SCAN+U (U = 1 eV on Cr)", "starting_structure": "a measured one from the Crystallography Open Database"}, "values": {"electron_mass_mₑ": 2.0, "electron_masses_by_direction_mₑ": {"in the ab plane": 2.2, "along c": 1.6}, "electron_density_of_states_mass_mₑ": 1.2, "effective_density_of_conduction_states_at_300_K_per_cm3": 3.4e+19, "conduction_bottom_at": "Γ", "distance_to_the_next_conduction_band_of_its_spin_eV": 0.22, "distance_to_the_conduction_bottom_of_the_other_spin_eV": 0.05, "hole_mass_mₑ": 29, "hole_masses_by_direction_mₑ": {"in the ab plane": 25, "along c": 42}, "hole_density_of_states_mass_mₑ": 17, "effective_density_of_valence_states_at_300_K_per_cm3": 1.7e+21, "valence_top_at": "zone-boundary point k = (0.5, 0.5, 0)", "distance_to_the_next_valence_band_of_its_spin_eV": 0.0, "distance_to_the_valence_top_of_the_other_spin_eV": "over 3"}, "ground_state": {"method": "r²SCAN+U", "program": "dft", "energy_above_hull_meV_per_atom": 0, "magnetic_order": "ferromagnetic", "kind_of_order_is_decided_in_this_method": false}, "notes_on_the_results": {"notes": ["Holes, whose edge lies at the zone-boundary point k = (0.5, 0.5, 0): 24.8 mₑ in the ab plane and 42.3 along c, with a harmonic mean of 28.8. Their density-of-states mass, that of one band with both spins which would hold as many carriers as all their valleys do, is 16.6 mₑ. At the edge's own wavevector, the next band of its spin lies 0.07 eV lower. Among the states within 0.1 eV of the edge, that vertical distance falls to zero. The other spin's edge lies about 3.94 eV lower.", "The remaining notes are on the crystal's structure and ground state.", "Learned potentials relaxed some other structures of this formula and put them higher, and DFT didn't calculate them, so one may still be lower.", "The lowest calculated mixture of competing phases rests on the fitted energy of Cr, with which that metal's compounds are usually off by 0.1 eV for each of its atoms, and seldom by over 0.3. Alloys and other metal-rich compounds of Cr are left out in r²SCAN+U, and one of them might lower the mixture.", "The magnetic order is undecided, since the lowest states are too close to rank with confidence.", "The gap depends on the order: in r²SCAN+U and on the same k-points, another state, with opposed spins and no net moment, has a gap that is 0.18 eV wider."], "on_the_method": {"known_error": "We have no test on magnets or on bands as narrow as its holes', whose masses depend strongly on the functional and the U, and whose real carriers often hop as small polarons."}}, "run_times": {"this_property": ["r²SCAN+U single point with band energies, 5 runs (12 atoms, 256 k-points, spin-polarised): from 11 s (bands at 38 k-points) to 28 s (bands at 320 k-points) on 16 vCPUs (AMD EPYC), summing to 93 s.", "BoltzTraP2, band interpolation and Boltzmann transport (12 atoms, 10 bands, 237 irreducible k-points): 6 s on 4 vCPUs (AMD EPYC).", "Together these used 25 vCPU-minutes."]}}